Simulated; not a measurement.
{"material": "A free film of rutile (P4₂/mnm) SnO2 with (110) faces, 4 layers of cations thick, in a 2×1 cell, at its crystal's own lattice, with 2 × (HF taken up) on each face of the cell", "series": ["A free film of rutile (P4₂/mnm) SnO2 with (110) faces, 4 layers of cations thick, in a 2×1 cell, at its crystal's own lattice, with both faces ended alike. What changes is the ending.", "A free film of a compound in the phase rutile (P4₂/mnm) with (110) faces, 4 layers of cations thick, in a 2×1 cell, at its crystal's own lattice, with 2 × (HF taken up) on each face of the cell. What changes is the compound.", "A free film of rutile (P4₂/mnm) SnO2 with (110) faces, 4 layers of cations thick, in a 2×1 cell, at its crystal's own lattice, with n × (HF taken up) on each face of the cell. What changes is the number n."], "method": "Plane-wave PAW DFT in VASP 6.6.1, with static nuclei and a 600 eV cutoff, on a neutral periodic film of Sn16O32F4H4 with 14 Å of vacuum and a dipole correction. It was cut from the crystal's r²SCAN+rVV10 structure (indexed on a cell of 4.748, 4.748 and 3.201 Å at 90.0°, 90.0° and 90.0°), with a face of 6.401 × 6.715 Å at 90.0°. Energies are on a 2×2 k-mesh that is shifted off Γ. Levels are on a 3×4 one with Γ, which can miss a band's edge, and so are HSE06's energies, as differences from r²SCAN+rVV10's. One-shot HSE06 is HSE06's energy and levels on r²SCAN+rVV10's orbitals, without self-consistency. There is no vibrational energy, substrate or electrode. The learned potential PET-MAD, with an electrostatic term of ours, relaxed 494 arrangements of a face on 1 cut of the crystal, with the inside held, and then 48 whole films. It also relaxed 3 starts made from the forms that like films take at another thickness or strain, in a smaller cell or in a like compound. With steps from PET-MAD, r²SCAN+rVV10 relaxed 3 structures, and this is the lowest that keeps the phase. The others ended +0.10 and +0.20 eV from it. No larger cell was searched, and no other phase unless this film or a like one fell into it. Its cations were cut only as they can be in the face's smallest cell. Every atom was free, with no symmetry. The other functionals' values are single points on that structure and on its crystal's. By our own marks, a film keeps its phase if at most a twentieth of its middle layers' bonds break, as few are new, and as vectors they lie within 0.35 Å of the crystal's on average. A bond that moves by over 1.2 Å counts as broken.", "known_errors": ["We have no measured energy for this sort of ending.", "The crystals' ionisation energies in HSE06, one-shot or self-consistent, against 9 from photoemission on oxides and GaN: 7% off on average (our mark is 10%), and 3 are too large in size; the changes between them are 71% off (mark 50%), and 24 of 27 go the right way. This missed our marks.", "A search with twice the effort, from another seed, found a lower form, by over 0.02 J/m², in 3 of 34 films with an ending or moved ions that keep their phase. The largest gain was 0.09 J/m², or 8% of their mean surface energy.", "The records give the forms so found, but a film with no such start may have missed as much.", "With hydrogen on the faces, the levels depend on which of several nearly tied arrangements is lowest. In 33 of our first 94 watered films with several forms, those within 0.1 eV of each other differed by over 0.5 eV in the vacuum's step, and by up to 1.9 eV, or 30% of an ionisation energy.", "In PBEsol, Quantum ESPRESSO's energies for each area differ from VASP's by 1.1% on average, in 82 of our bare films.", "On average over the 16 of our bare SnO2 films that had both, one-shot HSE06 differs from self-consistent HSE06 by 1.1% in the energy for each area, +0.05 eV (+0.6%) in the ionisation energy and +0.01 eV (+0.5%) in the gap."], "thickness_at_the_crystal's_density_nm": 1.34, "r²SCAN+rVV10_phase": "Of the 60 bonds that its middle has as cut, it has broken 0, and it has made 0 new. As vectors they lie 0.09 Å from the crystal's. The coordination there is 6.0. So it keeps its phase.", "energies": {"about": "The film's energy over that of its crystal and the gases, for the area of its two faces, so it's their mean. The cell takes up 4 HF, as free molecules at 0 K.", "surface_energy_J_per_m2": {"r²SCAN+rVV10": -0.118, "r²SCAN": -0.234, "PBEsol": -0.259, "LDA": -0.315, "one-shot HSE06": -0.191}, "the_compound's_usual_phase": "rutile (P4₂/mnm)", "the_film's_energy_over_that_phase's_crystal_and_the_gases_meV_per_cation": {"r²SCAN+rVV10": -39.6, "r²SCAN": -78.3, "PBEsol": -86.7, "LDA": -105.8, "one-shot HSE06": -64.0}, "coverage": "4.65 × (HF taken up) per nm²", "energy_of_the_change_from_the_bare_film_eV": {"for": "each (HF taken up)", "r²SCAN+rVV10": -2.191, "r²SCAN": -2.062, "PBEsol": -1.871, "LDA": -2.229, "one-shot HSE06": -1.886, "methods_agree_on_the_sign": "yes"}}, "r²SCAN+rVV10_stress": {"about": "The film's stress beyond its crystal's, as the mean of its two faces. It's positive where a face would shrink, and x is along the cell's first axis.", "surface_stress_N_per_m": {"xx": 0.36, "yy": 1.77, "xy": 0.0}}, "levels_eV": {"the_top's_vacuum_over_the_bottom's": {"r²SCAN+rVV10": 0.0, "r²SCAN": 0.0, "PBEsol": 0.0, "LDA": 0.0}, "about_the_edges": "Against the vacuum beside each face. The film's own edges are its last filled and first empty levels, wherever in the film they lie. The crystal's edges are those of the bulk, placed by the mean potential at the middle layers' cations, so they leave out surface states and confinement.", "the_film's_own_edges": {"r²SCAN+rVV10": {"top": {"ionisation_energy": 8.67, "electron_affinity": 6.41}, "bottom": {"ionisation_energy": 8.67, "electron_affinity": 6.41}, "gap": 2.26}, "one-shot HSE06": {"top": {"ionisation_energy": 9.55, "electron_affinity": 6.21}, "bottom": {"ionisation_energy": 9.55, "electron_affinity": 6.2}, "gap": 3.35}}, "the_crystal's_edges": {"r²SCAN+rVV10": {"top": {"ionisation_energy": 8.53, "electron_affinity": 6.75}, "bottom": {"ionisation_energy": 8.52, "electron_affinity": 6.75}, "gap": 1.78}, "one-shot HSE06": {"top": {"ionisation_energy": 9.4, "electron_affinity": 6.53}, "bottom": {"ionisation_energy": 9.4, "electron_affinity": 6.53}, "gap": 2.87}}, "change_in_the_crystal's_ionisation_energy_from_the_bare_film_as_the_faces'_mean": {"r²SCAN+rVV10": 0.21, "one-shot HSE06": 0.21, "methods_agree_on_the_sign": "yes"}, "a_triplet's_energy_over_this_state_in_r²SCAN+rVV10": "about 3.6. "}, "r²SCAN+rVV10_structure": {"about": "Coordinations are Hoppe's effective ones, with their weighted bond lengths. An anion's charge is Bader's, with its hydrogens'. A face's anions are those down to 1.2 Å under its outer layer of cations.", "space_group_within_0.05_A": "P2/m", "its_cut_leaves_two_like_faces": true, "the_crystal": {"coordination": 6.0, "bond_A": 2.061, "bader_charge_e": 2.61, "anions": ["8 O on 3 cations at 2.06 Å, -1.30 e"]}, "layers_of_cations_from_the_top": {"coordination": [5.9, 6.0, 6.0, 5.9], "bond_A": [2.06, 2.062, 2.062, 2.06], "bader_charge_e": [2.61, 2.6, 2.6, 2.61]}, "spacings_between_them_A": [3.349, 3.357, 3.349], "their_changes_from_the_crystal's_percent": [-0.2, 0.0, -0.3], "each_face's_anions_and_any_foreign_ones_inside": {"top": ["2 F on 1 cation at 1.96 Å, -0.73 e", "4 O on 3 cations at 2.07 Å, -1.29 e", "2 OH on 2 cations at 2.10 Å, -0.60 e"], "bottom": ["2 F on 1 cation at 1.96 Å, -0.73 e", "4 O on 3 cations at 2.07 Å, -1.29 e", "2 OH on 2 cations at 2.10 Å, -0.60 e"]}, "cell_A": [[6.401, 0.0, 0.0], [0.0, 6.715, 0.0], [0.0, 0.0, 27.9]], "fractional_positions": {"F": "0.9974 0.5898 0.7486; 0.4974 0.5898 0.7486; 0.9974 0.9128 0.2514; 0.4974 0.9128 0.2514", "H": "0.9974 0.8537 0.7442; 0.4974 0.8537 0.7442; 0.4974 0.6488 0.2558; 0.9974 0.6488 0.2558", "O": "0.9974 0.9843 0.7278; 0.4974 0.9843 0.7278; 0.2474 0.3121 0.6868; 0.7474 0.3121 0.6868; 0.2474 0.7034 0.6725; 0.7474 0.7034 0.6725; 0.9974 0.0263 0.6333; 0.4974 0.0263 0.6333; 0.9974 0.4882 0.6073; 0.4974 0.4882 0.6073; 0.2474 0.8094 0.5624; 0.7474 0.8094 0.5624; 0.2474 0.1970 0.5573; 0.7474 0.1970 0.5573; 0.9974 0.5113 0.5140; 0.4974 0.5113 0.5140; 0.9974 0.9916 0.4860; 0.4974 0.9916 0.4860; 0.7474 0.3060 0.4427; 0.2474 0.3060 0.4427; 0.7474 0.6936 0.4375; 0.2474 0.6936 0.4375; 0.4974 0.0146 0.3927; 0.9974 0.0146 0.3927; 0.4974 0.4764 0.3667; 0.9974 0.4764 0.3667; 0.7474 0.7992 0.3275; 0.2474 0.7992 0.3275; 0.2474 0.1905 0.3132; 0.7474 0.1905 0.3132; 0.4974 0.5183 0.2722; 0.9974 0.5183 0.2722", "Sn": "0.9974 0.5097 0.6811; 0.4974 0.5097 0.6811; 0.2474 0.0068 0.6793; 0.7474 0.0068 0.6793; 0.2474 0.5029 0.5609; 0.7474 0.5029 0.5609; 0.9974 0.0040 0.5595; 0.4974 0.0040 0.5595; 0.9974 0.4990 0.4405; 0.4974 0.4990 0.4405; 0.7474 0.0002 0.4391; 0.2474 0.0002 0.4391; 0.2474 0.4958 0.3207; 0.7474 0.4958 0.3207; 0.9974 0.9929 0.3189; 0.4974 0.9929 0.3189"}}, "run_times": ["a crystal's r²SCAN+rVV10 relaxation in VASP, with steps from PET-MAD (6 atoms): 398 s on 16 vCPUs (AMD EPYC).", "a search of the faces with the learned potential PET-MAD, 5 runs (24 to 56 atoms): 132 to 418 s each on 16 vCPUs (AMD EPYC, Intel Xeon).", "a film's r²SCAN+rVV10 relaxation in VASP, with steps from PET-MAD, 6 runs (24 to 56 atoms): 646 to 3,392 s each on 16 vCPUs (AMD EPYC).", "relaxations with the learned potential PET-MAD, 2 runs (56 atoms): 42 s each on 8 vCPUs (AMD EPYC).", "a film's single points in VASP, in r²SCAN+rVV10, r²SCAN, PBEsol and the LDA, with Bader's charges by critic2, 2 runs (24 to 56 atoms): 675 to 2,241 s each on 16 vCPUs (AMD EPYC).", "a film's r²SCAN+rVV10 single point in VASP, as a triplet (56 atoms): 1,979 s on 16 vCPUs (AMD EPYC).", "a film's one-shot HSE06 single point in VASP, after one in r²SCAN+rVV10 (56 atoms): 2,679 s on 32 vCPUs (AMD EPYC).", "a crystal's single points in VASP, in r²SCAN+rVV10, r²SCAN, PBEsol and the LDA, with Bader's charges by critic2, 2 runs (6 to 12 atoms): 240 to 449 s each on 8 vCPUs (AMD EPYC).", "a crystal's one-shot HSE06 single point in VASP, after one in r²SCAN+rVV10, 3 runs (6 to 12 atoms): 343 to 900 s each on 16 vCPUs (AMD EPYC, Intel Xeon).", "a crystal's single points in VASP, in r²SCAN+rVV10, r²SCAN, PBEsol and the LDA, with Bader's charges by critic2 (6 atoms): 265 s on 16 vCPUs (Intel Xeon).", "a film's one-shot HSE06 single point in VASP, after one in r²SCAN+rVV10 (24 atoms): 1,050 s on 16 vCPUs (Intel Xeon).", "a molecule's r²SCAN+rVV10 relaxation in VASP, and its single points in the other functionals (2 atoms): 496 s on 16 vCPUs (AMD EPYC)."]}